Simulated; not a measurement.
{"formula": "La11Au4In9", "space_group": "Cmmm", "property": "plasma frequency and Fermi velocity", "method": {"name": "r²SCAN", "program": "The DFT code and BoltzTraP2 26.3.1", "known_error": "In our tests on 28 metals, its plasma frequencies missed the measured ones by 13% in the median and were mostly too high, most of all in the magnets Fe and FeSn, at 1.7 and 2.6 times the measured."}, "notes": ["BoltzTraP2 interpolated the bands from 965 irreducible k-points. The sums over the Fermi surface are at 300 K, without spin–orbit coupling. The plasma frequency is Drude's, unscreened. All electrons are taken to have one mean free path λ, which isn't calculated. Correlations that make electrons heavier are left out."], "structure": {"cell": {"a": 15.275, "b": 22.991, "c": 3.948}, "sites": [["La", "2a", 0, 0, 0], ["La", "4g", 0.3056, 0, 0], ["La", "4i", 0, 0.162, 0], ["La", "4i", 0, 0.3707, 0], ["La", "8p", 0.2384, 0.1756, 0], ["Au", "8q", 0.1531, 0.3991, 0.5], ["In", "2c", 0.5, 0, 0.5], ["In", "8q", 0.1016, 0.2643, 0.5], ["In", "8q", 0.1458, 0.0711, 0.5]], "relaxed_in": "r²SCAN", "starting_structure": "a calculated one from the Alexandria database"}, "values": {"plasma_frequency_eV": 2.27, "rms_fermi_velocity_1e5_m_per_s": 2.9, "resistivity_times_mean_free_path_1e-16_ohm_m2": 29.9, "lowest_plasma_frequency_eV": 1.66, "highest_plasma_frequency_eV": 3.04, "resistivity_times_mean_free_path_along_best_axis_1e-16_ohm_m2": 16.5, "resistivity_times_mean_free_path_along_worst_axis_1e-16_ohm_m2": 52.2}, "ground_state": {"method": "r²SCAN", "program": "dft", "energy_above_hull_meV_per_atom": 0, "magnetic_order": "none"}, "notes_on_the_results": {"notes": ["The plasma frequency is 3.04 eV along c, 1.86 along b and 1.66 along a, with a root mean square of 2.27. On their own k-mesh, these sums have 0.67 states per eV and atom at the Fermi level.", "The resistivity times λ is 16.5 × 10⁻¹⁶ Ω m² along c, 48.1 along a and 52.2 along b, with a harmonic mean of 29.9."]}, "run_times": {"this_property": ["r²SCAN single point with band energies, 10 runs (24 atoms, 64 k-points): from 28 s (bands at 60 k-points) to 7.2 min (bands at 483 k-points) on 16 vCPUs, summing to 26 min.", "BoltzTraP2, band interpolation and Boltzmann transport, 5 runs (24 atoms, 16 bands): from 3 s (28 irreducible k-points) to 11 s (965 irreducible k-points) on 4 vCPUs (AMD EPYC), summing to 24 s.", "Together these used 6.8 vCPU-hours."]}}